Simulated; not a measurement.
{"formula": "Y2VO5", "space_group": "P2_12_12_1", "property": "magnetic ground state among collinear orders", "method": {"name": "r²SCAN+U (U = 1 eV on V)", "program": "dft", "known_error": "On oxides and halides with a U in our tests, it told rightly whether a magnet has a net moment or is an antiferromagnet in 158 of 184, missed measured ordered moments by 0.3 μB on average, and gave an order to 10 of 11 that really have none. Its competing phases and elements may have used one too. Put on one zero, their energies agreed within 0.13 meV per atom in nine of ten, but about one magnetic run in fifty ended in another state."}, "notes": ["The moments are spins alone, and a site's is that within a sphere whose radius is about 0.4 of its atom's shortest bond.", "A label such as O5 counts that element's sites, in the structure's order.", "A U can give moments to a compound with one d electron that really has none, as it does the metal SrVO₃, and VO₂, whose ions really pair.", "With a U, an order of the d orbitals can distort a crystal far more than it really does."], "caution": "Some of these results are doubtful; see the notes after them.", "structure": {"cell": {"a": 3.552, "b": 7.454, "c": 15.397}, "sites": [["Y", "4a", 0.0008, 0.1096, 0.2592], ["Y", "4a", 0.0013, 0.122, 0.9217], ["V", "4a", 0.0267, 0.1243, 0.5787], ["O", "4a", 0.0004, 0.8479, 0.8499], ["O", "4a", 0.001, 0.3439, 0.1721], ["O", "4a", 0.0015, 0.4002, 0.9887], ["O", "4a", 0.0017, 0.493, 0.8241], ["O", "4a", 0.0031, 0.8397, 0.0443]], "relaxed_in": "r²SCAN+U (U = 1 eV on V)", "starting_structure": "a calculated one from the Alexandria database"}, "values": {"magnetic_order": "ferromagnetic", "kind_of_order_is_decided_in_this_method": false, "net_moment_μB_per_formula_unit": 1.0, "magnetisation_T": 0.11, "site_moments_μB": {"V": 0.76, "O5": -0.06}, "list_of_orders": [{"order": "parallel spins", "energy_meV_per_magnetic_atom": 0}, {"order": "spins opposed in none of the other V–V pairs at 3.54 Å, none of the bridged V–V pairs at 3.55 Å, all of the V–V pairs at 6.34 Å and half at 6.46 Å", "energy_meV_per_magnetic_atom": 0.3}, {"order": "spins opposed in none of the other V–V pairs at 3.54 Å, none of the bridged V–V pairs at 3.55 Å, none of the V–V pairs at 6.34 Å and all at 6.46 Å", "energy_meV_per_magnetic_atom": 0.5}, {"order": "spins opposed in half of the other V–V pairs at 3.54 Å, all of the bridged V–V pairs at 3.55 Å, half of the V–V pairs at 6.34 Å and all at 6.46 Å", "energy_meV_per_magnetic_atom": 10.0}]}, "ground_state": {"method": "r²SCAN+U", "program": "dft", "energy_above_hull_meV_per_atom": 52}, "notes_on_the_results": {"notes": ["By their coarse meshes of k-points, the list's energies can be several meV off.", "The crystal's relaxation began in space group Pnma with 32 atoms in the primitive cell, and didn't keep that symmetry.", "The magnetic order is undecided, since the lowest states are too close to rank with confidence. One of them has opposed spins and no net moment, and the values are for another. The pairs that O bridges at over 140° are V–O–V at 3.55 Å (143°).", "This is the lowest state found from 12 collinear starts. The list's distances and energies, per V, are from rougher runs with fewer k-points, on the structure relaxed from parallel spins. With the full k-points, and relaxed only where that promised a gain, the best other state lies 0.3 meV per V higher. The gap depends on the order: in r²SCAN+U and on the same k-points, another state, with opposed spins and no net moment, has a gap that is 0.06 eV wider. The list leaves out further states, from +1.4 up.", "The electrons with a U may settle in several states, and this is the lowest that a search found in this cell. The orbitals with a U have less symmetry than the starting structure, and the atoms were free to follow."]}}